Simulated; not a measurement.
{"formula": "RbK2CdCl5", "space_group": "Immm", "property": "spin–orbit splittings at the band edges", "method": {"name": "r²SCAN with spin–orbit coupling", "program": "dft", "known_error": "In our tests on 11 semiconductors with no atom heavier than tellurium, r²SCAN's split-off energies were typically 5% under the measured ones (in Carrier and Wei, arXiv:cond-mat/0403409), while its gaps are usually too narrow, and its spin splittings have had only one test against measurement (Sakano et al., arXiv:1205.3005)."}, "notes": ["The bands, and so the gap, were made self-consistent with spin–orbit coupling, with no atom moved.", "The crystal has an inversion, which with time reversal keeps every level twofold, so no band's spins are split.", "Coordinates of k are in the reciprocal axes of the conventional cell.", "The remaining notes are on the crystal's structure and ground state.", "The gap of a halide in r²SCAN+rVV10 is typically 25 to 35% too narrow, by our tests."], "structure": {"cell": {"a": 5.036, "b": 7.315, "c": 14.782}, "sites": [["Rb", "2a", 0, 0, 0], ["K", "4j", 0.5, 0, 0.2941], ["Cd", "2c", 0.5, 0.5, 0], ["Cl", "2d", 0.5, 0, 0.5], ["Cl", "8l", 0, 0.2486, 0.3712]], "relaxed_in": "r²SCAN+rVV10", "starting_structure": "a calculated one from the Alexandria database"}, "values": {"r²SCAN_gap_without_the_coupling_eV": 4.31, "r²SCAN_gap_with_the_coupling_eV": 4.31, "valence_top_at": "near k = (0.06, 0, 0.94)", "conduction_bottom_at": "Γ", "valence_spin_splitting_meV": 0, "valence_spin_splitting_coefficient_α_eV_Å": 0, "conduction_spin_splitting_meV": 0, "conduction_spin_splitting_coefficient_α_eV_Å": 0}, "ground_state": {"method": "r²SCAN+rVV10", "program": "dft", "energy_above_hull_meV_per_atom": 38, "magnetic_order": "none"}, "notes_on_the_results": {"notes": ["Without the coupling, neither edge is a threefold level that lies clear of the other bands, so no split-off energy is given."]}, "run_times": {"this_property": ["r²SCAN single point, 2 runs (9 atoms): 5 s (48 k-points) and 7 s (135 k-points) on 4 vCPUs (Intel Xeon).", "r²SCAN single point with band energies, 2 runs (9 atoms, 48 k-points): 9 s (bands at 43 k-points) and 11 s (bands at 8 k-points) on 4 vCPUs (Intel Xeon).", "r²SCAN+SOC single point with band energies (9 atoms, 48 k-points, with a search for the band edges over many further k-points): 11 s on 16 vCPUs (Intel Xeon).", "Together these used 5.1 vCPU-minutes."]}}